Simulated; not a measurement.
{"formula": "Na3AuIn3O8", "space_group": "C2/m", "property": "magnetic ground state among collinear orders", "method": {"name": "r²SCAN", "program": "dft", "known_error": "On insulators without a U in our tests, it told rightly whether a magnet has a net moment or is an antiferromagnet in 124 of 135, missed measured ordered moments by 0.4 μB on average, and gave an order to 9 of 22 that really have none. Its competing phases and elements may have used any of our builds. Put on one zero, their energies agreed within 0.13 meV per atom in nine of ten, but about one magnetic run in fifty ended in another state."}, "notes": ["The moments are spins alone, and a site's is that within a sphere whose radius is about 0.4 of its atom's shortest bond.", "A label such as O1 counts that element's sites, in the structure's order.", "The values with spin–orbit coupling rest on a further run, with no atom moved and the spins started along c. All the others leave it out."], "caution": "Some of these results are doubtful; see the notes after them.", "structure": {"cell": {"a": 11.325, "b": 6.407, "c": 6.569, "beta": 124.22}, "sites": [["Na", "2a", 0, 0, 0], ["Na", "4e", 0.25, 0.25, 0], ["Au", "2c", 0, 0, 0.5], ["In", "2d", 0, 0.5, 0.5], ["In", "4f", 0.25, 0.25, 0.5], ["O", "4i", 0.2477, 0, 0.7192], ["O", "4i", 0.2661, 0, 0.288], ["O", "8j", 0.0123, 0.2315, 0.3011]], "relaxed_in": "r²SCAN", "starting_structure": "a calculated one from the Alexandria database"}, "values": {"magnetic_order": "antiferromagnetic", "kind_of_order_is_decided_in_this_method": true, "net_moment_μB_per_formula_unit": 0.0, "site_moments_μB": {"Au": [0.3, -0.3], "O1": [0.27, -0.27]}, "with_spin_orbit": {"sizes_of_spin_moments_μB": {"Au": 0.3, "O": {"from": 0.0, "to": 0.26}}}, "without_it_on_the_same_k_points": {"sizes_of_spin_moments_μB": {"Au": 0.3, "O": {"from": 0.0, "to": 0.27}}}, "list_of_orders_from_another_structure_or_filling": [{"order": "the ground state's order (spins opposed in half of the Au–Au pairs at 6.45 Å, half at 6.58 Å and all at 6.61 Å)", "energy_meV_per_magnetic_atom": -32}, {"order": "spins opposed in half of the Au–Au pairs at 6.45 Å, half at 6.58 Å and none at 6.61 Å", "energy_meV_per_magnetic_atom": -28}, {"order": "spins opposed in none of the Au–Au pairs at 6.45 Å, all at 6.58 Å and all at 6.61 Å", "energy_meV_per_magnetic_atom": -4.0}, {"order": "spins opposed in all of the Au–Au pairs at 6.45 Å, none at 6.58 Å and all at 6.61 Å", "energy_meV_per_magnetic_atom": -2.5}, {"order": "parallel spins", "energy_meV_per_magnetic_atom": 0}]}, "ground_state": {"method": "r²SCAN", "program": "dft", "energy_above_hull_meV_per_atom": 67}, "notes_on_the_results": {"notes": ["By their coarse meshes of k-points, the list's energies can be several meV off.", "Spins are opposed in all of the Au–Au pairs at 6.41 Å and in half at 6.51 Å. The spins form alternating (1 1 −1) layers, 4.6 Å apart. With its spins parallel, the net moment is 1.00 μB per formula unit, which counts the spin outside the spheres too.", "This is the lowest state found from seven collinear starts. The list's distances and energies, per Au, are from rougher runs with fewer k-points, on the structure to which parallel spins first relaxed. With the two compared states relaxed and with the full k-points, this state lies 7.5 meV per Au below parallel spins. The list leaves out further states, from +2.8 up. In the list, the state at 0 is a metal.", "Parallel spins gain 156 meV per Au by a distortion that changes the crystal's symmetry, to which an opposed order led, and the comparison allows for that.", "The list is from before parallel spins gained 156 meV per Au, so its differences hold much of that gain, and aren't couplings of the spins.", "Without a U, the gap in r²SCAN of a compound with moments on an open d shell can be several times too narrow."]}}